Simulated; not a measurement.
{"formula": "TlAsF4", "space_group": "C2", "property": "band gap", "method": {"name": "HSE06, without phonons or spin–orbit coupling, but for the values that name the coupling", "program": "dft", "known_error": "In our tests on ten halides of Tl or Pb, HSE06 without spin–orbit coupling missed the measured gap by 0.3 eV on average, either way."}, "notes": ["The change that spin–orbit coupling makes to the gap is from HSE06 made self-consistent with it.", "In our tests on five halides of Tl or Pb, HSE06's gap with the coupling was 0.4 to 1.0 eV narrower than the measured one.", "Coordinates of k are in the reciprocal axes of the conventional cell."], "structure": {"cell": {"a": 7.922, "b": 4.746, "c": 6.311, "beta": 108.94}, "sites": [["Tl", "2a", 0, 0, 0], ["As", "2b", 0, 0.4923, 0.5], ["F", "4c", 0.1204, 0.5401, 0.8184], ["F", "4c", 0.1499, 0.7467, 0.4641]], "relaxed_in": "r²SCAN", "starting_structure": "a calculated one from the Alexandria database"}, "values": {"band_gap_eV": 5.69, "gap_type": "indirect", "valence_top_at": "Γ", "conduction_bottom_at": "zone-boundary point k = (1, 0, 0)", "least_direct_gap_eV": 5.78, "least_direct_gap_at": "zone-boundary point k = (1, 0, 0)", "band_gap_with_spin_orbit_eV": 5.51, "least_direct_gap_with_spin_orbit_eV": 5.6}, "ground_state": {"method": "r²SCAN", "program": "dft", "energy_above_hull_meV_per_atom": 8, "band_gap_eV": 4.83, "band_gap_with_spin_orbit_eV": 4.67, "magnetic_order": "none"}, "notes_on_the_results": {"notes": ["The remaining notes are on the crystal's structure and ground state.", "The crystal lies 8 meV per atom above another structure of this formula, one built by analogy with a form of TlSbF₄, in space group P2_1/c."]}, "run_times": {"this_property": ["HSE06 single point with band energies, 2 runs (6 atoms, bands at 3 k-points): 6 s (30 k-points) and 8 s (48 k-points) on 16 vCPUs (Intel Xeon).", "HSE06+SOC single point with band energies (6 atoms, 30 k-points, bands at 3 k-points): 18 s on 16 vCPUs (AMD EPYC).", "Together these used 8.5 vCPU-minutes."]}}